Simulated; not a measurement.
{"formula": "SrPt4Bi", "space_group": "F-43m", "property": "orbital make-up of the electronic states", "method": {"name": "r²SCAN, with Löwdin's projections of the states", "program": "our DFT code", "known_error": "In our tests on 61 crystals, our DFT code and VASP agreed within 0.05 eV on a centre and 1 point on a share nine times in ten, but another choice of orbitals often changes a share by 10 to 60% of itself, and typically moves a centre by 0.1 eV, or by 0.3 for an early metal's d and 0.7 for a metal's p."}, "notes": ["Our DFT code projects the states on free atoms' orbitals, made orthogonal by Löwdin's method, and our own script averages over energy, so counts and shares are approximate.", "A shell's centre is the mean energy of the middle 80% of its filled states, over all its element's atoms, and its marks are the means around their 10% and 90% points. Its count includes its share of the bonds, so a formally empty shell has one too.", "Energies are from the Fermi level, and states are counted down to −12 eV, or −17 for Bi 6s and Bi 6p. A shell may have gaps between its marks, so its centre is a mean and needn't be a level. Weight in a distant band can pull a mark far out, and the centre too.", "Densities of states are of both spins, and are converged to about 5%, except beside narrow peaks and in dips. Those at the Fermi level are averaged over about 0.1 eV, so beside a steep edge they take in its tail.", "The rest of the states lies in shells that aren't named, such as most elements' outer s, or in no orbital, as between the atoms. Most metals' empty p shells aren't projected on, so their neighbours' counts and shares take in part of that weight.", "The empty d shell of Sr is projected on for the shares, and not for the counts.", "The d shell of Sr is wide enough to take in part of the neighbours' states, so its weight at the Fermi level can be too high.", "These states are calculated without spin–orbit coupling, which would split Bi 6p and Pt 5d."], "caution": "The crystal's structure or ground state is in some doubt; see the notes after the results.", "values": {"filled_shells": {"Pt 5d": {"electrons_per_atom": 9.1, "centre_eV": -3.1, "lower_mark_eV": -5.2, "upper_mark_eV": -1.2}, "Bi 6s": {"electrons_per_atom": 1.9, "centre_eV": -11.17, "lower_mark_eV": -12.0, "upper_mark_eV": -3.9}, "Bi 6p": {"electrons_per_atom": 3.1, "centre_eV": -3.8, "lower_mark_eV": -6.0, "upper_mark_eV": -0.2}}, "states_at_the_fermi_level_per_eV_per_atom": 0.78, "mean_states_per_eV_per_atom_in_ranges_from_the_fermi_level": {"−1.5 to 0 eV": 0.73, "−0.3 to 0 eV": 0.84, "0 to 0.3 eV": 0.41, "0 to 1.5 eV": 0.52}, "shares_at_the_fermi_level_percent": {"Pt 5d": 48, "Bi 6p": 30, "Sr 4d": 7, "the rest": 15}, "states_at_the_fermi_level_per_eV_per_atom_of_its_element": {"Sr 4d": 0.32, "Pt 5d": 0.56, "Bi 6s": 0.012, "Bi 6p": 1.42}}, "structure": {"cell": {"a": 7.755}, "sites": [["Sr", "4a", 0, 0, 0], ["Pt", "16e", 0.6248, 0.6248, 0.6248], ["Bi", "4c", 0.25, 0.25, 0.25]], "relaxed_in": "r²SCAN", "starting_structure": "a calculated one from the Alexandria database"}, "ground_state": {"method": "r²SCAN", "program": "our DFT code", "energy_above_hull_meV_per_atom": 101, "magnetic_order": "none"}, "notes_on_the_results": {"notes": ["Within 1.5 eV of the Fermi level the density of states, per eV and atom and averaged over about 0.1 eV, is highest (1.67) at +0.70 eV. It stays above half of that from +0.58 to +0.83 eV. Within 1.5 eV of the Fermi level it is lowest (0.21) at +0.35 eV.", "The remaining notes are on the crystal's structure and ground state.", "Spin–orbit coupling takes the ground state's density of states at the Fermi level from 0.78 to 0.57 per eV per atom. So large a change may come from a sharp peak, and is then unreliable."]}, "run_times": {"this_property": ["Our DFT code, r²SCAN single point with density of states, 2 runs (6 atoms, 8×8×8 k-mesh, 15×15×15 k-mesh for the density of states): 30 to 34 s each on 4 vCPUs (Intel Xeon).", "Of these, the runs added for the analysis of the shells (methods run: r²SCAN) used 2.0 vCPU-minutes.", "Of these, the runs added for the analysis of the Fermi level (methods run: r²SCAN) used 2.3 vCPU-minutes.", "A calculation may also rest on runs that weren't added for it."]}}